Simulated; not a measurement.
{"formula": "LuCoC", "space_group": "P4_2/mmc", "property": "a calculation that gave no result", "of": {"calculation": "a slab", "settings": {"faces": 3, "most_electrons": 2100, "hybrid_electrons": 1200, "states": true, "thickness": 12, "hybrid": false}, "face": "(1 0 3)", "cut": "1 of 3"}, "method": {"name": "a slab, for the crystal as relaxed in r²SCAN", "program": "dft"}, "notes": ["The remaining notes are on the crystal's structure and ground state.", "r²SCAN can give a metal moments that are too large, or that the real one lacks, and can choose the wrong order."], "structure": {"cell": {"a": 3.598, "c": 6.606}, "sites": [["Lu", "2e", 0, 0, 0.25], ["Co", "2b", 0.5, 0.5, 0], ["C", "2c", 0, 0.5, 0]], "relaxed_in": "r²SCAN", "starting_structure": "a calculated one from the Materials Project"}, "ground_state": {"method": "r²SCAN", "program": "dft", "energy_above_hull_meV_per_atom": 0, "magnetic_order": "antiferromagnetic"}, "notes_on_the_results": {"notes": ["The slab of (1 0 3) gave no values. A run needed more time or memory than it was given."]}, "run_times": {"this_calculation": ["The learned potential PET-OMat, first guess at the structure, which DFT may not use (24 atoms): 12 s on 4 vCPUs (AMD EPYC).", "The learned potential PET-OMat, screening and relaxations of candidate slabs, 4 runs (at most 96 atoms): from 91 s (1 face) to 7.3 min (7 faces) on 16 vCPUs (AMD EPYC), summing to 15 min.", "r²SCAN relaxation in a fixed cell, unfinished (72 atoms, 18 k-points, spin-polarised, cell with vacuum): 5.0 h on 16 vCPUs (AMD EPYC).", "r²SCAN relaxation in a fixed cell, 6 runs (spin-polarised, cell with vacuum): from 2.5 min (48 atoms, 36 k-points, 5 steps) to 17 min (72 atoms, 18 k-points, 8 steps) on 16 vCPUs, summing to 50 min.", "r²SCAN single point, 9 runs (spin-polarised): from 1.9 min (48 atoms, 64 k-points, cell with vacuum) to 14 min (72 atoms, 64 k-points, cell with vacuum) on 16 vCPUs, summing to 59 min.", "Together these used 113 vCPU-hours."]}}